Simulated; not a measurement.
{"formula": "V6Mo5Sb", "space_group": "Immm", "property": "Bader charges", "method": {"name": "r²SCAN, with Bader's analysis of the density", "program": "our DFT code", "known_error": "In our tests on over 100 crystals, our DFT code's and VASP's mean charges of an element differed by 0.01 e in the median, and by about 0.3 e at most, in perchlorates, where our DFT code's match a calculation with all the electrons."}, "notes": ["Sites are numbered by element in the order of the structure's list, and are given only where an element's atoms differ by 0.05 e or more.", "A Bader charge is not an oxidation state: in a salt it's usually smaller, and in an alloy it also counts how the atoms share the space.", "Our own script averages the atoms' charges, and gives any maximum of the density on a bond between two like atoms of a non-metal or metalloid to those atoms.", "Electrons between the atoms, as in an electride, count as an atom's unless the density has a maximum there.", "The values leave out spin–orbit coupling."], "structure": {"cell": {"a": 4.363, "b": 6.191, "c": 13.065}, "sites": [["V", "4g", 0, 0.2311, 0], ["V", "8l", 0, 0.2559, 0.3281], ["Mo", "2b", 0, 0.5, 0.5], ["Mo", "4i", 0, 0, 0.1689], ["Mo", "4j", 0.5, 0, 0.3381], ["Sb", "2c", 0.5, 0.5, 0]], "relaxed_in": "r²SCAN", "starting_structure": "a calculated one from the Alexandria database"}, "values": {"mean_charges_e": {"V": 0.67, "Mo": -0.6, "Sb": -1.01}, "charges_of_unlike_sites_e": {"Mo1": -0.64, "Mo2": -0.58, "Mo3": -0.61}, "mean_basin_volumes_Å3": {"V": 10.9, "Mo": 17.9, "Sb": 21.5}}, "ground_state": {"method": "r²SCAN", "program": "our DFT code", "energy_above_hull_meV_per_atom": 48, "magnetic_order": "none"}, "run_times": {"this_property": ["Our DFT code, r²SCAN single point with Bader charges (12 atoms, 480 k-points): 59 s on 4 vCPUs (AMD EPYC)."]}}